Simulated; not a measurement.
{"material": "amorphous Ba₀.₅Zn₀.₅O₀.₇₃N₀.₁₈ on GaN", "family": "amorphous insulators on GaN and silicon carbide", "design": {"channel": "GaN", "host": "Ba", "guest": "Zn", "share": 0.5, "nitrogen": 0.2}, "what": "one cell of amorphous Ba₀.₅Zn₀.₅O₀.₇₃N₀.₁₈", "formula": "Ba29Zn29N10O43", "method": "Quenched from the melt with the learned potential PET-MAD, which also gave the vibrations, and relaxed with its cell in r²SCAN (our DFT code). The gap with vibrations is from one snapshot, so its difference from the gap at rest is noisy. A gap is at Γ. It passes over one filled level for every 20 anions, and up to as many empty ones that are spread over fewer than ten atoms. The optical permittivity is from r²SCAN in VASP.", "check_against_measurements": {"summary": "Barriers for holes were compared with 18 photoemission values from three groups, mostly of simple oxides on GaN. A change of insulator within one group's values was 0.63 eV off, against 1.03 eV for predicting no change, but among the metal oxides alone it was hardly better than predicting no change. Barriers for electrons failed the same check (1.6 eV off, no better than no change), and oxynitrides, the interface's own dipole and the other properties are unchecked.", "properties": {"barrier for holes": {"bar": "missed, with an error in a change of 0.63 eV, where 0.5 was allowed and predicting no change gives 1.03", "least_change_taken_as_resolved": "0.65 eV"}}, "failed": {"barrier for electrons": "an error in a change of 1.63 eV, against a bar of 0.50 and 1.60 for predicting no change"}}, "known_limit": "Against 12 measured cases on GaN and SiC, ten of this method's conduction edges were within about 0.8 eV, as often high as low. MgO's was about 3 eV too low, and that of an oxide of Al and Ti 1.5 eV too high. So a change in the barrier for electrons between insulators was no better than predicting none.", "caveats": ["By our own rule, a cell is partly crystallised if its cations' strongest Bragg peak is over half a perfect crystal's. Glassy ones have 0.15 to 0.4 of it, and some lie between.", "The hybrid's gaps of these glasses can miss those of real films by about 2 eV either way. Silica's is 9.9 eV against a measured 8.9 (Afanas'ev and Stesmans, 2000), and MgO's barriers on GaN are 2.3 eV for holes and 0.1 for electrons, against a measured 1.2 and 2.8 (Supardan and colleagues, 2019)."], "quench_ps": 13.8, "partly_crystallised": false, "density_g_cm3": 5.237, "optical_permittivity_zz": 4.04, "gap_ev": {"r2scan": 1.68, "hse06": 2.519, "dielectric_dependent_pbe0": 3.214, "dielectric_dependent_pbe0_with_vibrations": 3.107}, "cations": {"Ba": {"anions_around": 5.276, "median_bond_angstrom": 2.71}, "Zn": {"anions_around": 3.241, "median_bond_angstrom": 1.96}}, "largest_force_left_ev_angstrom": 0.034, "structure_from_learned_potential": {"lattice_angstrom": [[12.975, 0.0, 0.0], [0.0, 12.975, 0.0], [0.0, 0.0, 12.975]], "sites_fractional": [["O", 0.1313, 0.2839, 0.2278], ["O", 0.03, 0.8545, 0.646], ["Zn", 0.3792, 0.1658, 0.3822], ["O", 0.8847, 0.0555, 0.0118], ["Ba", 0.7983, 0.0281, 0.3292], ["Ba", 0.5895, 0.335, 0.3219], ["Ba", 0.8548, 0.4292, 0.9153], ["Ba", 0.2521, 0.3808, 0.4885], ["O", 0.268, 0.1503, 0.4888], ["Zn", 0.0056, 0.208, 0.5371], ["N", 0.0774, 0.201, 0.6552], ["Ba", 0.3293, 0.6464, 0.6298], ["Zn", 0.4738, 0.2166, 0.0236], ["O", 0.9785, 0.5468, 0.0321], ["O", 0.2584, 0.8075, 0.7888], ["Zn", 0.0533, 0.3309, 0.7011], ["Ba", 0.8682, 0.7698, 0.7399], ["O", 0.1115, 0.1292, 0.9177], ["O", 0.7227, 0.7655, 0.6116], ["Ba", 0.7927, 0.8885, 0.0378], ["O", 0.6717, 0.7812, 0.9129], ["Ba", 0.2828, 0.6879, 0.3528], ["Zn", 0.0079, 0.7665, 0.2104], ["Ba", 0.2479, 0.2668, 0.8923], ["Zn", 0.7384, 0.8302, 0.4809], ["O", 0.4272, 0.3481, 0.9745], ["Ba", 0.1192, 0.5643, 0.8942], ["Zn", 0.5268, 0.8095, 0.9166], ["O", 0.6961, 0.9883, 0.1757], ["O", 0.3146, 0.2438, 0.7144], ["Zn", 0.8894, 0.5238, 0.7008], ["O", 0.4513, 0.7834, 0.2584], ["N", 0.1313, 0.7856, 0.2699], ["Ba", 0.445, 0.4438, 0.7827], ["O", 0.3568, 0.1117, 0.9998], ["O", 0.613, 0.5113, 0.8686], ["N", 0.875, 0.7449, 0.1693], ["O", 0.8757, 0.8551, 0.4094], ["O", 0.1362, 0.0275, 0.1434], ["Ba", 0.0242, 0.177, 0.0786], ["Zn", 0.5763, 0.7319, 0.5987], ["Zn", 0.6509, 0.1935, 0.8212], ["Zn", 0.1804, 0.8924, 0.1901], ["Zn", 0.5215, 0.7369, 0.399], ["O", 0.291, 0.515, 0.2471], ["O", 0.1693, 0.5631, 0.5203], ["Zn", 0.5631, 0.9565, 0.4756], ["O", 0.6885, 0.7408, 0.3637], ["Ba", 0.328, 0.3127, 0.1871], ["N", 0.4783, 0.9245, 0.8306], ["Zn", 0.6737, 0.5421, 0.7352], ["Ba", 0.1348, 0.1297, 0.328], ["Zn", 0.3408, 0.7218, 0.881], ["O", 0.492, 0.069, 0.4138], ["O", 0.2582, 0.9923, 0.672], ["O", 0.8314, 0.9721, 0.7395], ["O", 0.8247, 0.3265, 0.0856], ["Ba", 0.6438, 0.9593, 0.7075], ["Ba", 0.0434, 0.7392, 0.4793], ["O", 0.6054, 0.3713, 0.5159], ["Zn", 0.8707, 0.621, 0.0898], ["Ba", 0.1927, 0.964, 0.9332], ["Ba", 0.9264, 0.1128, 0.8301], ["O", 0.7776, 0.2494, 0.8566], ["O", 0.707, 0.9805, 0.4953], ["O", 0.9375, 0.6165, 0.5919], ["Zn", 0.8832, 0.3053, 0.3817], ["O", 0.1928, 0.4369, 0.0151], ["N", 0.9221, 0.1788, 0.43], ["O", 0.5693, 0.1405, 0.9311], ["Ba", 0.6179, 0.4067, 0.0346], ["Ba", 0.5047, 0.0141, 0.2155], ["Zn", 0.5113, 0.4936, 0.5234], ["O", 0.7352, 0.5726, 0.0526], ["Ba", 0.7247, 0.1555, 0.0578], ["O", 0.612, 0.1623, 0.6873], ["O", 0.7674, 0.4556, 0.6569], ["Zn", 0.067, 0.5345, 0.6142], ["Ba", 0.9149, 0.9849, 0.5724], ["Ba", 0.0967, 0.4717, 0.1798], ["Zn", 0.3993, 0.7977, 0.119], ["Ba", 0.7485, 0.5609, 0.4864], ["Ba", 0.4611, 0.2345, 0.5882], ["Ba", 0.7464, 0.2774, 0.6065], ["O", 0.2282, 0.7908, 0.5362], ["O", 0.3159, 0.5833, 0.8319], ["N", 0.4332, 0.7247, 0.9982], ["Zn", 0.46, 0.0408, 0.9114], ["Ba", 0.6104, 0.6626, 0.188], ["O", 0.4028, 0.3119, 0.3726], ["N", 0.0258, 0.4608, 0.7401], ["Ba", 0.3218, 0.9479, 0.4821], ["N", 0.4985, 0.5878, 0.4054], ["N", 0.4975, 0.8308, 0.5203], ["Zn", 0.4306, 0.5194, 0.2973], ["Zn", 0.8171, 0.7724, 0.2983], ["Ba", 0.3652, 0.5307, 0.0425], ["Zn", 0.2842, 0.0642, 0.1236], ["O", 0.3212, 0.1169, 0.2548], ["O", 0.3882, 0.4476, 0.5957], ["Zn", 0.2255, 0.1468, 0.6434], ["Zn", 0.8282, 0.3893, 0.2063], ["O", 0.5419, 0.2158, 0.1557], ["O", 0.8093, 0.5987, 0.8137], ["Zn", 0.3593, 0.9253, 0.7526], ["Zn", 0.1742, 0.8568, 0.6638], ["Zn", 0.6938, 0.6347, 0.9182], ["O", 0.3098, 0.9139, 0.1168], ["O", 0.5643, 0.594, 0.6443], ["O", 0.5182, 0.4797, 0.1815], ["N", 0.8209, 0.4233, 0.3394]]}, "structure_after_r2scan": {"lattice_angstrom": [[13.363, -0.036, 0.172], [-0.036, 12.37, 0.155], [0.172, 0.155, 12.869]], "sites_fractional": [["O", 0.1146, 0.2799, 0.3089], ["O", 0.0381, 0.856, 0.6207], ["Zn", 0.3894, 0.1773, 0.3803], ["O", 0.88, 0.0669, 0.055], ["Ba", 0.8324, 0.9927, 0.2556], ["Ba", 0.5871, 0.3206, 0.2924], ["Ba", 0.8367, 0.4326, 0.9339], ["Ba", 0.2513, 0.3863, 0.4748], ["O", 0.3025, 0.1683, 0.5093], ["Zn", 0.0431, 0.2067, 0.5882], ["N", 0.1325, 0.2308, 0.6891], ["Ba", 0.3256, 0.6386, 0.6065], ["Zn", 0.4472, 0.2105, 0.0192], ["O", 0.9521, 0.5339, 0.0611], ["O", 0.2751, 0.7831, 0.7504], ["Zn", 0.0723, 0.3532, 0.7309], ["Ba", 0.8878, 0.7561, 0.7332], ["O", 0.1003, 0.1416, 0.9445], ["O", 0.7502, 0.8082, 0.6086], ["Ba", 0.7826, 0.8819, 0.9994], ["O", 0.6484, 0.7915, 0.8815], ["Ba", 0.2924, 0.7117, 0.322], ["Zn", 0.9853, 0.7432, 0.1838], ["Ba", 0.2318, 0.2894, 0.9088], ["Zn", 0.744, 0.8392, 0.4595], ["O", 0.3993, 0.3608, 0.9978], ["Ba", 0.103, 0.5625, 0.9332], ["Zn", 0.5079, 0.8278, 0.9002], ["O", 0.6825, 0.9625, 0.1508], ["O", 0.3653, 0.2051, 0.7572], ["Zn", 0.8834, 0.4986, 0.7004], ["O", 0.4345, 0.8067, 0.2112], ["N", 0.1119, 0.7279, 0.226], ["Ba", 0.4359, 0.4257, 0.7953], ["O", 0.3134, 0.1391, 0.0388], ["O", 0.6015, 0.5046, 0.8494], ["N", 0.8528, 0.7581, 0.1537], ["O", 0.8809, 0.8286, 0.3922], ["O", 0.1177, 0.023, 0.2028], ["Ba", 0.0268, 0.1778, 0.1131], ["Zn", 0.6179, 0.742, 0.5973], ["Zn", 0.6701, 0.2225, 0.8008], ["Zn", 0.1383, 0.8726, 0.1827], ["Zn", 0.5282, 0.729, 0.4274], ["O", 0.2754, 0.507, 0.2687], ["O", 0.164, 0.5627, 0.5374], ["Zn", 0.5982, 0.9876, 0.4645], ["O", 0.6852, 0.7202, 0.369], ["Ba", 0.2932, 0.3018, 0.1903], ["N", 0.4707, 0.9583, 0.821], ["Zn", 0.679, 0.5137, 0.7209], ["Ba", 0.146, 0.0918, 0.3871], ["Zn", 0.3303, 0.6959, 0.8628], ["O", 0.5189, 0.1058, 0.4126], ["O", 0.261, 0.9913, 0.6761], ["O", 0.8417, 0.9561, 0.7885], ["O", 0.7522, 0.3332, 0.1303], ["Ba", 0.6581, 0.9536, 0.7285], ["Ba", 0.0481, 0.7297, 0.4627], ["O", 0.619, 0.3865, 0.477], ["Zn", 0.8391, 0.6184, 0.0911], ["Ba", 0.225, 0.0012, 0.9148], ["Ba", 0.9312, 0.1167, 0.8545], ["O", 0.7812, 0.2456, 0.8796], ["O", 0.7378, 0.0038, 0.4432], ["O", 0.9349, 0.6046, 0.5895], ["Zn", 0.981, 0.2893, 0.3844], ["O", 0.1669, 0.4171, 0.056], ["N", 0.9611, 0.1694, 0.4865], ["O", 0.5513, 0.2038, 0.8987], ["Ba", 0.5904, 0.4127, 0.0313], ["Ba", 0.5075, 0.0061, 0.2201], ["Zn", 0.5196, 0.5005, 0.5123], ["O", 0.7118, 0.5886, 0.0355], ["Ba", 0.7011, 0.1534, 0.0468], ["O", 0.642, 0.1636, 0.6736], ["O", 0.7743, 0.4177, 0.6509], ["Zn", 0.0635, 0.5424, 0.6358], ["Ba", 0.897, 0.9801, 0.5704], ["Ba", 0.0777, 0.4879, 0.223], ["Zn", 0.3727, 0.8143, 0.0792], ["Ba", 0.7719, 0.5429, 0.4786], ["Ba", 0.487, 0.2482, 0.5797], ["Ba", 0.7627, 0.2559, 0.5371], ["O", 0.2364, 0.8113, 0.4997], ["O", 0.2875, 0.5494, 0.8519], ["N", 0.4199, 0.7245, 0.9721], ["Zn", 0.4616, 0.1114, 0.8215], ["Ba", 0.589, 0.6877, 0.1781], ["O", 0.4047, 0.3305, 0.3531], ["N", 0.0135, 0.4778, 0.7702], ["Ba", 0.3643, 0.9579, 0.4981], ["N", 0.4478, 0.6052, 0.4188], ["N", 0.5395, 0.8512, 0.519], ["Zn", 0.4177, 0.5004, 0.3116], ["Zn", 0.8074, 0.7431, 0.2921], ["Ba", 0.3419, 0.5394, 0.0659], ["Zn", 0.2659, 0.046, 0.1556], ["O", 0.3212, 0.0817, 0.2882], ["O", 0.4043, 0.4367, 0.5983], ["Zn", 0.2607, 0.1533, 0.6623], ["Zn", 0.8307, 0.3735, 0.2324], ["O", 0.5281, 0.2015, 0.1412], ["O", 0.7951, 0.5882, 0.8017], ["Zn", 0.364, 0.9055, 0.7486], ["Zn", 0.1779, 0.8651, 0.6364], ["Zn", 0.6743, 0.6383, 0.8925], ["O", 0.2573, 0.9038, 0.0909], ["O", 0.6065, 0.5923, 0.6122], ["O", 0.5052, 0.4979, 0.1866], ["N", 0.8914, 0.4053, 0.3498]]}, "run_times": ["r²SCAN and HSE06 on the channel's crystal in our DFT code (4 atoms): 11 s on 16 vCPUs (Intel Xeon).", "melt, quench and vibrations of the glass with PET-MAD, 6 runs (111 atoms): 1,650 to 3,143 s each on 4 vCPUs (AMD EPYC).", "r²SCAN relaxation of the glass in our DFT code, 6 runs (111 atoms): 178 to 2,429 s each on 16 vCPUs (AMD EPYC, Intel Xeon).", "levels of the glass in our DFT code, once with HSE06 and twice with dielectric-dependent PBE0, 6 runs (111 atoms): 497 to 896 s each on 16 vCPUs (AMD EPYC).", "melt and quench of the insulator on the channel with PET-MAD, 10 runs (291 atoms): 720 to 1,824 s each on 16 vCPUs (AMD EPYC, Intel Xeon).", "r²SCAN relaxation of the stack in our DFT code, 10 runs (381 atoms): 644 to 1,978 s each on 16 vCPUs (AMD EPYC, Intel Xeon)."]}